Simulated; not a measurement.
{"formula": "LiNbO3", "space_group": "P2_1/c", "property": "spin–orbit splittings at the band edges", "method": {"name": "r²SCAN with spin–orbit coupling", "program": "dft", "known_error": "In our tests on 11 semiconductors with no atom heavier than tellurium, r²SCAN's split-off energies were typically 5% under the measured ones (in Carrier and Wei, arXiv:cond-mat/0403409), while its gaps are usually too narrow, and its spin splittings have had only one test against measurement (Sakano et al., arXiv:1205.3005)."}, "notes": ["The bands, and so the gap, were made self-consistent with spin–orbit coupling, with no atom moved.", "The crystal has an inversion, which with time reversal keeps every level twofold, so no band's spins are split.", "Coordinates of k are in the reciprocal axes of the conventional cell.", "The remaining notes are on the crystal's structure and ground state.", "A real form can lie above another if it is made at high pressure or temperature. DFT can also misrank two forms, as r²SCAN puts rutile above anatase, and hcp Co above bcc.", "In a wide-gap oxide of Ti, V, Nb, Ta, Mo or W, the gap in r²SCAN is typically 0 to 15% below the measured edge of absorption, by our tests."], "values": {"r²SCAN_gap_without_the_coupling_eV": 3.84, "r²SCAN_gap_with_the_coupling_eV": 3.84, "valence_top_at": "near k = (0.08, 0, 0.33)", "conduction_bottom_at": "near k = (0.5, 0.17, 0)", "valence_spin_splitting_meV": 0, "valence_spin_splitting_coefficient_α_eV_Å": 0, "conduction_spin_splitting_meV": 0, "conduction_spin_splitting_coefficient_α_eV_Å": 0}, "measured": ["Measured on LiNbO3 (trigonal, R3c): band gap 4.0 eV.", "Measured on LiNbO3 (R3c): optical gap 3.81 eV (powder, direct allowed Tauc fit, UV-Visible Tauc plot).", "Measured on LiNbO3 (R3c): optical gap 3.78 eV (single crystal, indirect, non-reduced crystal, optical absorption)."], "structure": {"cell": {"a": 6.2, "b": 8.199, "c": 9.443, "beta": 90.13}, "sites": [["Li", "4e", 0.0185, 0.1861, 0.4812], ["Li", "4e", 0.274, 0.1146, 0.731], ["Nb", "4e", 0.2376, 0.0011, 0.2429], ["Nb", "4e", 0.4978, 0.6979, 0.4984], ["O", "4e", 0.0097, 0.0308, 0.6604], ["O", "4e", 0.1984, 0.1592, 0.0977], ["O", "4e", 0.2315, 0.687, 0.6046], ["O", "4e", 0.3184, 0.1932, 0.3656], ["O", "4e", 0.434, 0.6313, 0.8749], ["O", "4e", 0.4372, 0.514, 0.3697]], "relaxed_in": "r²SCAN", "starting_structure": "a calculated one from the Alexandria database"}, "ground_state": {"method": "r²SCAN", "program": "dft", "energy_above_hull_meV_per_atom": 29, "magnetic_order": "none"}, "notes_on_the_results": {"notes": ["Without the coupling, neither edge is a threefold level that lies clear of the other bands, so no split-off energy is given.", "The remaining notes are on the crystal's structure and ground state.", "The crystal lies 29 meV per atom above another structure of this formula, a measured one (COD 2101175) in space group R3c."]}, "run_times": {"this_property": ["r²SCAN+SOC single point with band energies (40 atoms, 24 k-points, with a search for the band edges over many further k-points): 29 s on 16 vCPUs (AMD EPYC)."]}}